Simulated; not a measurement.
{"fragment": "H", "formula": "H", "covered_by": "O*, 4 in the cell, or 3.0 a nm²", "face": "Ru(10-15)", "about": "Part of a network of reactions for the thermal atomic layer deposition of Ru on itself. The slab was cut from the crystal at rev-vdW-DF2's lattice (a = 2.711, c = 4.276 Å), and is 7.2 Å thick, with its lowest 50% of atoms held. It has narrow (0001) terraces, between steps of both close-packed sorts. In rev-vdW-DF2's tests of this slab with Cl, CO and an adatom, a finer k-mesh than the energies' moved an energy of adsorption by up to 0.01 eV (0.6%), a wider cell (where the site was the same) by 0.01 eV (0.6%), and more held layers by 0.13 eV (7.0%), where the percentages are of those energies' mean size.", "method": "Plane-wave PAW DFT in our DFT code. rev-vdW-DF2 made the structures and vibrations, from starts that learned potentials proposed, and r²SCAN+rVV10, optB88-vdW and RPBE are single points on those structures. optB88-vdW is close kin to rev-vdW-DF2, so their agreement shows little. RPBE has no dispersion, so it binds large fragments too weakly, to the slab and to each other. A star marks what is adsorbed. Energies are electronic, with no zero-point energy unless they say so. PET-MAD ran with D3 dispersion. The slab is Ru80, with its lowest 40 atoms held, in a cell of 1.35 nm² by 22.5 Å, with a dipole correction. Its k-mesh is 2×2 shifted for structures and 3×3 for energies, which are extrapolated from a Gaussian smearing of 0.2 eV. Each energy had a search for lower electronic states. rev-vdW-DF2's also tested for a magnet, and the other methods have spin only where it found one. In a bond or a structure the slab's atoms are marked (s) and the layer's (l), and z is from the slab's highest atom under the layer alone. Atoms count as bonded within 1.22 times the sum of their covalent radii plus 0.1 Å, and hollows of different stacking aren't told apart. Wavenumbers are with the slab held still, so by the reduced mass the stretch of a bond to one of its atoms is too low, by up to about half where that atom is much the lighter. The layer is held still too, so the stretch of a heavy atom's bond to one of its light atoms can be several times too low. The layer's copies are spectators, and whatever the equation names is added to them. Every structure has that same count, which stay whole on the slab but are arranged anew, and its energy is taken against the layer alone, as its own search arranged it, which needn't be the lowest way. What is added can squeeze the spectators into the rest of a small cell, which can cost more than on a wide face at this coverage. Only a metal atom that is added, bare or in a complex, may bond to spectators, and not if one of its ligands is their like. Any other bond to one counts as another species, and so as another step. Whether such a layer would form, or last at a process's temperature, isn't tested here.", "the_layer_alone_in_rev-vdW-DF2": {"copies_by_their_bonds": {"O to 3 Ru": 2, "O to 2 Ru": 2}}, "known_errors": ["Against 9 binding energies of H, O and small molecules on Ru, Rh and Ir, derived from measurements, the mean absolute error was 0.33 eV (29% of the mean size) in rev-vdW-DF2, 0.49 (43%) in r²SCAN+rVV10, 0.33 (29%) in optB88-vdW and 0.29 (25%) in RPBE. In rev-vdW-DF2, all of them were too strong. RPBE's error is mostly that of NH₃ and two alkanes, which it binds too weakly or not at all. In rev-vdW-DF2, 7 differences between them of over 0.2 eV (0.61 on average) were 25% off, and 100% had the right sign. So rev-vdW-DF2 missed our pass mark (0.2 eV and 25%, with differences under 50% off and 85% right in sign). Trends between faces are barely tested. No measured case had a halogen, a precursor or a large ligand, or was on Mo or a compound.", "That check is of clean faces. Among spectators only two values were checked, water's binding among O on Ru and CO's barrier to burning among O on Rh (with 0.44 of a layer, against the measured 0.5), and the mean absolute error was 0.18 eV (20% of the mean size) in rev-vdW-DF2, 0.33 (37%) in r²SCAN+rVV10, 0.18 (21%) in optB88-vdW and 0.27 (30%) in RPBE. These are too few for a pass.", "A lower arrangement may exist. A fragment that is no step's reactant has seldom had such a start.", "Of 161 random states and tops on covered faces, a search twice as long from another seed found one lower by over 0.1 eV for 29 (18%), by 1.12 eV at most, and only a higher one for 25. It found one for 1 of the 2 that had none.", "In 14 random cases with no spin in the narrower cells, VASP's r²SCAN+rVV10 gave the saddles' heights over their two ends within 0.008 eV of this program's on average (1.0% of their mean size), and 0.04 eV at worst."], "search": "The learned potential PET-MAD relaxed 64 starts, and then 32 changes to the lowest. Some were set aside, as it bonded to a spectator (2 starts). Another learned potential relaxed the lowest again. DFT relaxed 5 of the proposed structures.", "reaction": "0.5 H2(g) → H*", "its_energy_eV": {"covered": {"rev-vdW-DF2": -0.57, "r²SCAN+rVV10": -0.67, "optB88-vdW": -0.53, "RPBE": -0.45, "range": "0.22 eV, 40% of their mean size (0.14 eV without RPBE)", "signs": "agree"}, "clean": {"rev-vdW-DF2": -0.64, "r²SCAN+rVV10": -0.76, "optB88-vdW": -0.61, "RPBE": -0.53}}, "rise_from_the_clean_face_eV": {"rev-vdW-DF2": 0.07, "r²SCAN+rVV10": 0.08, "optB88-vdW": 0.08, "RPBE": 0.08, "range": "0.01 eV, of values near zero (0.01 eV without RPBE)", "signs": "agree"}, "in_rev-vdW-DF2": {"bonded": "H to 2 Ru", "bonded_on_the_clean_face": "H to 2 Ru", "bonds_to_the_slab_Å": {"H1–Ru(s)": [1.8, 1.8]}, "bader_charge_e": -0.23, "work_function_eV": {"the_layer_alone": 5.48, "with_it": 5.55}, "wavenumbers_cm-1": "291 963 1382", "to_the_nearest_spectators_Å": ["H1–O(l) 3.14", "H1–O(l) 3.15", "H1–O(l) 6.32"], "structure_Å": "H1 0.00 0.00 1.07; Ru(s) 0.29 1.31 -0.13; Ru(s) 0.58 -1.21 -0.13; O(l) 1.19 2.88 0.73; O(l) 1.78 -2.57 0.73; O(l) -6.28 -0.69 1.23"}, "run_times": ["a search for a fragment's layers with the learned potential PET-MAD (112 atoms): 3,385 s on 16 vCPUs (AMD EPYC).", "anneals by molecular dynamics, and relaxations with a learned potential, and not DFT (84 atoms): 159 s on one shared H100.", "relaxations with a learned potential, and not DFT, 2 runs (84 to 85 atoms): 1 s each on one shared H100.", "rev-vdW-DF2 relaxation of a slab in our DFT code, 9 runs (84 to 85 atoms): 59 to 233 s each on 16 vCPUs (AMD EPYC, Intel Xeon).", "rev-vdW-DF2 single point on a slab in our DFT code, with a search for lower electronic states, 4 runs (84 to 85 atoms): 26 to 821 s each on 16 vCPUs (AMD EPYC, Intel Xeon).", "a search for a fragment's poses with the learned potential PET-MAD (81 atoms): 66 s on 16 vCPUs (AMD EPYC).", "a search for a fragment's poses among spectators with the learned potential PET-MAD (85 atoms): 129 s on 16 vCPUs (AMD EPYC).", "r²SCAN+rVV10 single point on a slab in our DFT code, with a search for lower electronic states, 2 runs (84 to 85 atoms): 418 to 439 s each on 16 vCPUs (AMD EPYC, Intel Xeon).", "optB88-vdW single point on a slab in our DFT code, with a search for lower electronic states, 2 runs (84 to 85 atoms): 78 to 100 s each on 16 vCPUs (AMD EPYC).", "RPBE single point on a slab in our DFT code, with a search for lower electronic states, 2 runs (84 to 85 atoms): 79 to 90 s each on 16 vCPUs (AMD EPYC, Intel Xeon).", "rev-vdW-DF2 force constants of an adsorbate by finite differences in our DFT code (85 atoms): 191 s on 16 vCPUs (Intel Xeon)."]}